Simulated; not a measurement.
{"formula": "CeAu4Zn2", "space_group": "I4/mmm", "property": "altermagnetism and spin splitting", "method": {"name": "r²SCAN", "program": "dft", "known_error": "Its classing of a given order agreed with a second analysis for all 137 antiferromagnets in our tests, so it is as sure as the calculated order and structure."}, "notes": ["The values leave out spin–orbit coupling.", "The remaining notes are on the crystal's structure and ground state.", "r²SCAN leaves the 4f electron of trivalent Ce at the Fermi level, which can make an insulator a metal. A partly filled 4f shell has several states in r²SCAN, and a calculation can end in one that is up to 0.1 eV per atom above the lowest.", "r²SCAN can give a metal moments that are too large, or that the real one lacks, and can choose the wrong order."], "structure": {"cell": {"a": 7.007, "c": 5.343}, "sites": [["Ce", "2a", 0, 0, 0], ["Au", "8h", 0.3017, 0.3017, 0], ["Zn", "4d", 0, 0.5, 0.25]], "relaxed_in": "r²SCAN", "starting_structure": "a calculated one from the Materials Project"}, "values": {"is_altermagnet": false, "largest_spin_moment_within_a_sphere_μB": 0.92}, "ground_state": {"method": "r²SCAN", "program": "dft", "energy_above_hull_meV_per_atom": 0, "magnetic_order": "antiferromagnetic"}, "notes_on_the_results": {"notes": ["In the calculated order, spins are parallel out to 5.34 Å, and opposed in all of the Ce–Ce pairs at 5.63 Å and in none at 7.01 Å. The real crystal's pattern can be another.", "It isn't an altermagnet, since a translation takes one spin's atoms to the other's, which makes the two spins' bands the same at every k-point. None of the orders that were searched is one."]}}